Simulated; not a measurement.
{"series": "Sc on In's site in different crystals, at a charge of 0, as a scatterer of heat", "what_changes": "the host, in order of its own conductivity", "about": "These values are gathered from the members' own records, and the series may have further members that aren't given here. A pair of members is compared in the methods that have both. The methods disagree on it if two put it in opposite orders, each by more than any stated margin, and it's otherwise too close to tell if one is within that margin. Signs are counted likewise. A percentage is null where the mean size is within the margin. Agreement between methods doesn't show that they're right.", "quantities": [{"quantity": "the thermal resistivity that 1e20 defects per cm³ add at 300 K, in m K/kW", "methods_and_checks": ["Each value is from VASP's force constants in that method, our T-matrix for one defect, and phono3py's Boltzmann equation, with our own sum over the three lowest branches. HSE06 and PBEsol take part of their force constants from r²SCAN, so the three aren't independent. Scattering by free carriers is left out, and for dopants that give them the measured added resistivity is typically four times r²SCAN's. For other impurities r²SCAN's is typically off by a factor of 1.6, either way. Both missed our pass mark of 1.5. Defects nearly always lower the conductivity, so the tally of signs says little here."], "members": [{"member": "In2O3", "note": "It's at 24d (0.2838, 0, 0.25).", "r²SCAN": 2.59, "HSE06": 2.37, "PBEsol": 2.71}, {"member": "ordered InGaZnO4", "r²SCAN": 2.18, "HSE06": 2.07, "PBEsol": 2.37}, {"member": "InAs", "r²SCAN": 21.3, "HSE06": 19.9, "PBEsol": 30.3}, {"member": "InP", "r²SCAN": 19.6, "HSE06": 18.6, "PBEsol": 25.1}], "agreement": {"all methods": {"on_each_member's_sign": {"agree": 4, "disagree": 0}, "on_each_pair's_order": {"agree": 6, "disagree": 0}}, "HSE06 against r²SCAN": {"on_each_member's_sign": {"agree": 4, "disagree": 0}, "on_each_pair's_order": {"agree": 6, "disagree": 0}, "mean_difference": -0.683, "mean_absolute_difference_as_percent_of_the_mean_size": 6.0, "mean_absolute_difference_in_changes_between_members_as_percent_of_their_mean_size": 6.3}, "PBEsol against r²SCAN": {"on_each_member's_sign": {"agree": 4, "disagree": 0}, "on_each_pair's_order": {"agree": 6, "disagree": 0}, "mean_difference": 3.7, "mean_absolute_difference_as_percent_of_the_mean_size": 32.4, "mean_absolute_difference_in_changes_between_members_as_percent_of_their_mean_size": 43.0}}}, {"quantity": "the fall in the conductivity, as a mean over directions, at 300 K with 1e20 defects per cm³, in per cent", "methods_and_checks": ["Each value is from VASP's force constants in that method, our T-matrix for one defect, and phono3py's Boltzmann equation, with our own sum over the three lowest branches. HSE06 and PBEsol take part of their force constants from r²SCAN, so the three aren't independent. Scattering by free carriers is left out, and for dopants that give them the measured added resistivity is typically four times r²SCAN's. For other impurities r²SCAN's is typically off by a factor of 1.6, either way. Both missed our pass mark of 1.5. Defects nearly always lower the conductivity, so the tally of signs says little here."], "members": [{"member": "In2O3", "note": "It's at 24d (0.2838, 0, 0.25).", "r²SCAN": 3.2, "HSE06": 2.8, "PBEsol": 3.2}, {"member": "ordered InGaZnO4", "r²SCAN": 5.1, "HSE06": 5.0, "PBEsol": 5.2}, {"member": "InAs", "r²SCAN": 35.0, "HSE06": 36.1, "PBEsol": 39.5}, {"member": "InP", "r²SCAN": 55.4, "HSE06": 56.6, "PBEsol": 56.8}], "agreement": {"margin": 1.0, "all methods": {"on_each_member's_sign": {"agree": 4, "disagree": 0}, "on_each_pair's_order": {"agree": 6, "disagree": 0}}, "HSE06 against r²SCAN": {"on_each_member's_sign": {"agree": 4, "disagree": 0}, "on_each_pair's_order": {"agree": 6, "disagree": 0}, "mean_difference": 0.45, "mean_absolute_difference_as_percent_of_the_mean_size": 2.8, "mean_absolute_difference_in_changes_between_members_as_percent_of_their_mean_size": 3.2}, "PBEsol against r²SCAN": {"on_each_member's_sign": {"agree": 4, "disagree": 0}, "on_each_pair's_order": {"agree": 6, "disagree": 0}, "mean_difference": 1.5, "mean_absolute_difference_as_percent_of_the_mean_size": 6.1, "mean_absolute_difference_in_changes_between_members_as_percent_of_their_mean_size": 7.9}}}, {"quantity": "the guest's mean stiffness against being moved alone, as a change in per cent from that of the atom that it replaces", "methods_and_checks": ["Each value is from VASP's force constants in that method, our T-matrix for one defect, and phono3py's Boltzmann equation, with our own sum over the three lowest branches. HSE06 and PBEsol take part of their force constants from r²SCAN, so the three aren't independent. Scattering by free carriers is left out, and for dopants that give them the measured added resistivity is typically four times r²SCAN's. For other impurities r²SCAN's is typically off by a factor of 1.6, either way. Both missed our pass mark of 1.5."], "members": [{"member": "In2O3", "note": "It's at 24d (0.2838, 0, 0.25).", "r²SCAN": -9.0, "HSE06": -9.0, "PBEsol": -10.0}, {"member": "ordered InGaZnO4", "r²SCAN": -19.0, "HSE06": -18.0, "PBEsol": -22.0}, {"member": "InAs", "r²SCAN": 8.0, "HSE06": 6.0, "PBEsol": 7.0}, {"member": "InP", "r²SCAN": 6.0, "HSE06": 4.0, "PBEsol": 5.0}], "agreement": {"margin": 2.0, "all methods": {"on_each_member's_sign": {"agree": 4, "disagree": 0}, "on_each_pair's_order": {"agree": 5, "disagree": 0, "too_close_to_tell": 1}}, "HSE06 against r²SCAN": {"on_each_member's_sign": {"agree": 4, "disagree": 0}, "on_each_pair's_order": {"agree": 5, "disagree": 0, "too_close_to_tell": 1}, "mean_difference": -0.75, "mean_absolute_difference_as_percent_of_the_mean_size": 11.9, "mean_absolute_difference_in_changes_between_members_as_percent_of_their_mean_size": 11.5}, "PBEsol against r²SCAN": {"on_each_member's_sign": {"agree": 4, "disagree": 0}, "on_each_pair's_order": {"agree": 5, "disagree": 0, "too_close_to_tell": 1}, "mean_difference": -1.5, "mean_absolute_difference_as_percent_of_the_mean_size": 14.3, "mean_absolute_difference_in_changes_between_members_as_percent_of_their_mean_size": 6.2}}}]}